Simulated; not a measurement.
{"material": "amorphous Si₈₄La₁₆ oxynitride with 79% N", "family": "silicate glasses and oxynitrides", "design": {"base": "Si", "second": "La", "second_percent": 16, "third": null, "third_percent": 0, "fourth": null, "fourth_percent": 0, "nitrogen": 79}, "nominal_atomic_percent": {"La": 6.73, "N": 45.76, "O": 12.16, "Si": 35.35}, "method": "One cell of this glass, which learned potentials quenched from the melt and DFT then relaxed. One cell's values scatter about the glass's. Springs kept the hot anions from pairing. So fast a quench leaves more disorder than a real glass has, and the composition may really crystallise or unmix. VASP then calculated the cells in r²SCAN+rVV10 at one k-point, without spin. A cell counts as relaxed if no force is over 0.15 eV/Å. A learned potential proposes how the ions follow a strain or a field, and directions in which it slides are pinned. That can leave one cell's modulus a fifth too high. The moduli are Voigt's averages, an upper bound. Neighbours are counted within 1.32 times the cation's usual distance to its three nearest anions, and their means are over the cations. The mean bond length averages each kind of bond's median. The formation energy is from the elements' crystals and molecules, whose runs had their own cutoff and k-meshes, with no correction. The electrons' responses are plain r²SCAN's. The spectrum is of independent electrons on a finer mesh, with the empty bands raised by HSE06's shift. Tauc's line is fitted where α is 30,000 to 200,000 per cm, and no gap is given where it ends well below the cells' lowest transitions. The index is at 633 nm, from ε∞ in a finite field, with that spectrum's dispersion.", "check_against_measurements": {"summary": "Against measurements on dense films and bulk glasses of oxides and oxynitrides, this method's mean error, and its root-mean-square error in a change, were: density 1% low and 5% (45 cases); Young's modulus 18% low and 21% (29 cases); index 1% high and 3% (34 cases); dielectric constant κ 3% low and 37% (76 cases); Tauc gap 13% low and 23% (31 cases, and 1 with no value). Over amorphous materials of all sorts, they were 1% high and 2% for 50 bond lengths, and 1% high and 13% for 53 coordination numbers. No formation energy or thermal conductivity was compared.", "properties": {"density": {"bar": "met", "least_change_taken_as_resolved": "12%"}, "Young's modulus": {"bar": "missed, with an error in a change of 21% (23% among films), against a bar of 11% and 64% for predicting no change", "least_change_taken_as_resolved": "26%"}, "refractive index": {"bar": "missed, with an error in a change of 4.1% among films, against a bar of 3.5% and 19% for predicting no change", "least_change_taken_as_resolved": "7%"}, "dielectric constant κ": {"bar": "missed, with an error in a change of 37% (45% among films), against a bar of 15% and 90% for predicting no change", "least_change_taken_as_resolved": "45%"}, "Tauc gap": {"bar": "missed, with an error in a change of 23%, against a bar of 9% and 39% for predicting no change", "least_change_taken_as_resolved": "26%"}, "mean bond length": {"bar": "missed, with an error in a change of 2.7% among films, against a bar of 2% and 22% for predicting no change", "least_change_taken_as_resolved": "4%"}, "mean coordination number": {"bar": "missed, with an error in a change of 13% (15% among films), against a bar of 10% and 69% for predicting no change", "least_change_taken_as_resolved": "17%"}}}, "atoms_in_the_cell": {"La": 7, "N": 47, "O": 12, "Si": 36}, "density_g_per_cm3": 3.65, "youngs_modulus_gpa": 156.159, "mean_coordination": 4.442, "mean_bond_length_angstrom": 1.945, "formation_energy_ev_per_atom": -1.56, "bulk_modulus_gpa": 110.834, "shear_modulus_gpa": 61.715, "failures": [], "structure_from_the_learned_potential": {"cubic_cell_side_angstrom": 10.867, "positions_angstrom": {"La": [[4.355, 0.999, 5.078], [6.054, 5.376, 5.363], [10.466, 10.617, 0.182], [8.475, 7.216, 8.102], [1.828, 6.777, 7.287], [4.257, 1.789, 0.734], [1.151, 3.48, 1.575]], "N": [[10.701, 4.512, 4.045], [7.211, 9.751, 2.084], [6.0, 7.752, 0.685], [6.145, 7.688, 3.643], [1.863, 0.365, 4.471], [6.038, 7.201, 8.816], [3.071, 9.019, 0.243], [0.234, 2.025, 8.949], [4.117, 6.449, 2.606], [8.467, 9.002, 10.594], [6.384, 1.526, 8.699], [10.43, 10.863, 7.256], [8.828, 1.269, 10.271], [6.452, 5.252, 2.076], [8.733, 4.534, 1.127], [8.894, 5.122, 6.546], [8.463, 0.631, 5.301], [1.994, 6.518, 4.69], [1.984, 0.383, 1.601], [1.754, 5.902, 2.145], [8.926, 3.961, 9.264], [8.798, 8.938, 4.107], [6.288, 10.717, 10.552], [0.45, 4.279, 10.425], [2.707, 2.894, 5.299], [9.558, 6.493, 10.199], [2.433, 8.788, 3.059], [8.794, 2.296, 7.476], [8.652, 3.102, 4.41], [0.53, 9.025, 5.275], [3.535, 8.388, 8.648], [6.228, 2.428, 5.755], [3.708, 9.315, 5.35], [8.426, 7.239, 1.929], [4.522, 10.665, 2.461], [4.26, 2.679, 7.53], [3.931, 6.192, 10.745], [2.669, 2.575, 9.843], [6.319, 10.002, 4.758], [8.607, 9.044, 6.656], [10.852, 2.115, 5.612], [3.95, 0.293, 9.233], [10.835, 1.828, 2.831], [2.145, 1.085, 7.264], [1.283, 10.3, 9.373], [6.517, 2.63, 0.487], [8.134, 5.766, 4.073]], "O": [[3.922, 5.18, 6.456], [10.774, 8.027, 7.682], [1.599, 6.94, 9.611], [10.828, 9.954, 2.771], [5.494, 7.715, 6.315], [1.854, 4.146, 7.791], [10.662, 7.202, 3.34], [5.781, 9.766, 7.833], [6.487, 5.183, 10.351], [6.707, 4.113, 7.657], [6.556, 1.334, 3.404], [3.503, 3.908, 1.457]], "Si": [[3.333, 5.513, 1.398], [7.156, 1.439, 10.331], [9.598, 1.252, 6.418], [8.147, 5.593, 2.412], [8.881, 7.535, 0.354], [3.262, 1.704, 8.509], [7.467, 1.911, 4.717], [9.431, 2.3, 9.094], [5.238, 8.672, 4.954], [9.112, 4.744, 4.9], [6.118, 10.635, 3.02], [10.314, 2.758, 4.119], [0.964, 0.469, 2.961], [8.384, 3.955, 7.638], [1.301, 3.385, 9.253], [2.882, 9.834, 9.557], [5.13, 8.247, 7.925], [5.62, 6.564, 10.301], [7.693, 8.37, 3.018], [5.624, 0.033, 8.975], [0.769, 5.907, 3.676], [3.058, 9.869, 1.816], [1.611, 1.675, 5.689], [6.916, 9.308, 0.452], [5.689, 6.838, 2.19], [3.159, 3.782, 6.681], [0.826, 0.562, 8.226], [2.167, 9.5, 4.679], [10.456, 8.728, 3.855], [9.705, 4.845, 10.505], [7.999, 9.864, 5.326], [6.99, 4.227, 0.715], [2.686, 7.098, 3.254], [10.322, 9.235, 6.711], [5.974, 2.638, 7.442], [2.964, 7.496, 10.17]]}}, "structure_relaxed_by_dft": {"cubic_cell_side_angstrom": 10.883, "positions_angstrom": {"La": [[4.366, 0.979, 5.169], [6.095, 5.392, 5.39], [10.471, 10.627, 0.191], [8.485, 7.235, 8.132], [1.873, 6.816, 7.262], [4.27, 1.779, 0.719], [1.159, 3.446, 1.544]], "N": [[10.708, 4.517, 4.058], [7.203, 9.778, 2.108], [6.009, 7.772, 0.696], [6.142, 7.694, 3.662], [1.882, 0.348, 4.477], [6.056, 7.213, 8.833], [3.056, 9.026, 0.24], [0.237, 2.043, 8.941], [4.11, 6.458, 2.591], [8.471, 9.035, 10.632], [6.382, 1.538, 8.723], [10.435, 10.869, 7.275], [8.847, 1.288, 10.285], [6.464, 5.27, 2.081], [8.75, 4.559, 1.122], [8.836, 5.142, 6.54], [8.457, 0.635, 5.328], [1.982, 6.513, 4.677], [1.988, 0.376, 1.598], [1.748, 5.888, 2.133], [8.956, 3.994, 9.269], [8.807, 8.962, 4.11], [6.3, 10.748, 10.578], [0.453, 4.287, 10.432], [2.712, 2.877, 5.299], [9.589, 6.529, 10.222], [2.449, 8.793, 3.06], [8.808, 2.311, 7.488], [8.668, 3.101, 4.417], [0.525, 9.034, 5.28], [3.559, 8.412, 8.675], [6.24, 2.45, 5.776], [3.708, 9.283, 5.375], [8.433, 7.267, 1.931], [4.515, 10.702, 2.466], [4.263, 2.67, 7.528], [3.952, 6.195, 10.762], [2.672, 2.588, 9.848], [6.314, 10.016, 4.767], [8.622, 9.037, 6.649], [10.869, 2.091, 5.613], [3.953, 0.294, 9.253], [10.873, 1.834, 2.839], [2.149, 1.072, 7.272], [1.281, 10.325, 9.394], [6.526, 2.647, 0.49], [8.151, 5.776, 4.065]], "O": [[3.952, 5.17, 6.437], [10.794, 8.026, 7.681], [1.643, 6.907, 9.572], [10.855, 9.967, 2.776], [5.524, 7.733, 6.344], [1.874, 4.157, 7.78], [10.667, 7.211, 3.338], [5.796, 9.792, 7.862], [6.521, 5.204, 10.372], [6.706, 4.123, 7.7], [6.547, 1.347, 3.437], [3.516, 3.9, 1.462]], "Si": [[3.333, 5.513, 1.388], [7.172, 1.459, 10.353], [9.61, 1.251, 6.434], [8.16, 5.619, 2.404], [8.903, 7.566, 0.363], [3.258, 1.702, 8.519], [7.474, 1.923, 4.737], [9.456, 2.323, 9.106], [5.249, 8.671, 4.967], [9.116, 4.753, 4.898], [6.11, 10.666, 3.039], [10.333, 2.759, 4.13], [0.977, 0.468, 2.967], [8.386, 3.966, 7.654], [1.307, 3.404, 9.252], [2.878, 9.851, 9.576], [5.148, 8.268, 7.948], [5.641, 6.579, 10.325], [7.695, 8.388, 3.031], [5.631, 0.046, 9.007], [0.76, 5.908, 3.658], [3.067, 9.88, 1.819], [1.613, 1.657, 5.691], [6.911, 9.327, 0.478], [5.686, 6.847, 2.203], [3.171, 3.778, 6.671], [0.817, 0.563, 8.238], [2.173, 9.494, 4.68], [10.462, 8.738, 3.862], [9.729, 4.873, 10.521], [8.004, 9.883, 5.336], [7.007, 4.24, 0.724], [2.682, 7.094, 3.242], [10.335, 9.24, 6.711], [5.98, 2.652, 7.463], [2.983, 7.495, 10.18]]}}, "run_times": ["melt and quench on the learned potential PET-MAD-S 1.6 (with VASP's single points, to correct its pressure), 6 runs (100 to 102 atoms): 5,254 to 9,557 s each on 4 vCPUs (AMD EPYC).", "r²SCAN+rVV10 relaxation in VASP, 6 runs (100 to 102 atoms): 404 to 835 s each on 16 vCPUs (AMD EPYC, Intel Xeon).", "r²SCAN response to a field in VASP, 4 runs (100 to 102 atoms): 798 to 1,902 s each on 16 vCPUs (AMD EPYC, Intel Xeon).", "r²SCAN+rVV10 force constants in VASP, 4 runs (100 to 102 atoms): 422 to 592 s each on 16 vCPUs (AMD EPYC, Intel Xeon).", "r²SCAN+rVV10 elastic constants in VASP, 6 runs (100 to 102 atoms): 659 to 1,304 s each on 16 vCPUs (AMD EPYC, Intel Xeon).", "HSE06 levels in VASP, 4 runs (100 to 102 atoms): 105 to 202 s each on 16 vCPUs (AMD EPYC, Intel Xeon).", "r²SCAN optical spectrum in VASP, 4 runs (100 to 102 atoms): 656 to 993 s each on 16 vCPUs (AMD EPYC)."]}